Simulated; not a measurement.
{"film": "amorphous InGaZnO₄", "defect": "an oxygen vacancy", "method": "Plane-wave PAW DFT in VASP 6.6.1, with the potentials In_d, Ga_d_GW, Zn, O and H, at 450 eV, in a periodic amorphous cell of about 72 metal atoms, made self-consistent at the one k-point (¼, ¼, ¼). Each run begins with a rough one in PBEsol, which in a charged cell gives a BRMIX warning, as it starts from neutral atoms. Every run is a single point at a structure that r²SCAN relaxed in our DFT code, in a cell that a learned potential had quenched. A defect's structure is a minimum from a search about one site. It needn't be the lowest there, nor its charge the stable one. The cell has one defect for about 100 O, and a uniform background cancels any charge. Its O are matched to the perfect film's by the least movement, which also names any vacant site, and a distance from the defect is from the nearest of that site and its H. The O K edge is the absorption of X-rays by one O's 1s electron, in the dipole approximation, as the mean of three polarisations. The cell is made self-consistent, without spin, with a whole 1s electron or half of one taken from that O and from the cell, in the meta-GGA r²SCAN or LAK. With that density held, the empty levels are found at four special k-points. A line's energy is its level, plus the cost in total energy of the whole hole in the same functional, plus one constant for each method, which puts crystalline ZnO's highest peak at 537.6 eV, the median of seven published spectra, which span 1.1 eV. Lines are Gaussians, 1 eV wide at half height, and there are no vibrations or excitations of a second electron. Everything is for 528 to 548 eV. The edge is where the cross-section first reaches 0.25 Mb, the mean energy is weighted by it, and a peak is a maximum that stands out by 3% of the highest. An initial-state shift is the depth of r²SCAN's 1s level with no hole, less the mean in the perfect cell. For that, the levels of the half of the atoms that lie furthest from the defect are aligned with the perfect cell's. The O is the hydroxyl's, or at a vacancy the one within 4 Å whose level the vacancy changes most, up or down. It's compared with the O at the same site of the perfect film. A film's spectrum would be the mean over all its O. The initial-state shifts aren't corrected for the charged defect's periodic images or background. In, Ga and Zn count as bonded to O within 2.65, 2.35 and 2.5 Å, and to H within 2.45, 2.2 and 2.25, and H to O within 1.3.", "film's_making": "The film is modelled by 8 cubic, periodic and stoichiometric cells of 168 atoms, with no surface and no hydrogen of their own. A learned potential cooled each from a melt, at 10 K/ps from 1,900 to 700 K, at no pressure. r²SCAN relaxed the cells to zero pressure, though a cube keeps a shear stress of about 1 GPa, and aged them: it put a vacancy (neutral, and +2) or a proton at each O, or a hydride beside each metal atom, relaxed, undid that and relaxed again, and kept any form that was over 0.04 eV lower with no O–O or metal–metal bond. A wider search can still find lower ones. A sputtered or ALD film isn't made so, and its structure may differ.", "known_errors": "At three sites in r²SCAN with a whole hole, a 3×3×3 mesh in place of the four k-points changed the cross-section by 1% on average, and moved the edge and peaks by at most 0.1 eV, though a faint peak can come or go. No larger cell was tried, and no second code has repeated a spectrum.", "lab_check": "Six measured peaks of crystalline β-Ga₂O₃, In₂O₃ and Mg(OH)₂ were compared with our nearest ones. On the scale that we had fixed beforehand, from the highest peaks of ZnO and MgO, r²SCAN's with a whole hole were 1.0 eV off on average, or 30% of the peaks' spacing, which misses our bar of 15%. That matched different peaks of MgO, so after seeing the spectra we set the scale here on ZnO alone. On it the miss is 0.5 eV (15%) with a whole hole in either functional, which is no fresh test. Half a hole does as well on the oxides, but gives no separate first peak in the hydroxide. The heights weren't checked, and we found no measured spectrum of a film like these or of a defect.", "series": "O K edges: oxygen vacancies in amorphous InGaZnO₄", "cell": {"name": "cell 2, site 148", "atoms_with_no_defect": "In24 Ga24 Zn24 O96", "side_Å": 12.93, "film's_density_g/cm³": 5.84}, "charge": "+2", "metals_about_the_vacant_site_in_the_perfect_film": "In2GaZn", "atoms_within_4_Å_of_the_defect_or_described_below,_by_their_numbers_in_this_cell,_xyz_in_Å": "the vacant site: 0.00 0.00 0.00; In 13: 0.39 -1.65 -1.57; O 142: 0.07 -2.39 0.39; Zn 64: -2.22 0.80 -0.59; In 5: -1.06 -1.17 1.88; O 146: -1.51 -0.74 -1.89; O 112: 1.01 0.26 -2.38; O 93: 2.24 1.46 0.57; Ga 24: 2.04 1.43 -1.28; O 78: -2.76 -0.33 0.90; O 126: -1.63 2.41 0.36; Zn 55: -0.79 0.67 -3.16; O 120: 1.01 2.99 -1.18; O 115: 0.41 -0.73 3.27; O 135: -1.59 2.21 -2.26; Ga 33: -0.78 3.41 -0.95; O 131: 2.35 -2.63 -1.33; O 129: 3.59 0.22 -1.46; Zn 53: 1.19 1.09 3.61; In 4: 1.62 3.52 0.95", "O": "atom 112", "is": "the most changed O within 4 Å", "neighbours_(and_how_many_O_each_metal_has)": "Ga at 1.91 Å (5 O), Zn at 2.01 Å (4 O), In at 2.17 Å (5 O), In at 2.21 Å (5 O)", "from_the_defect_Å": 2.6, "in_the_perfect_film": "Ga at 1.96 Å (5 O), Zn at 1.97 Å (4 O), In at 2.11 Å (6 O), In at 2.23 Å (6 O)", "moved_from_there_Å": 0.15, "initial-state_shift_in_r²SCAN_eV": 1.03, "of_which_the_change_from_the_perfect_film_eV": 0.68, "absorption_in_the_perfect_film": {"cross-section_in_Mb_at_every_0.5_eV_from_528_eV": {"r²SCAN, whole hole": "0.00 0.00 0.00 0.00 0.00 0.00 0.01 0.04 0.14 0.31 0.57 0.83 1.07 1.21 1.05 0.83 0.76 0.71 0.59 0.50 0.61 0.76 0.78 0.74 0.69 0.66 0.68 0.69 0.61 0.51 0.42 0.33 0.28 0.28 0.29 0.29 0.28 0.29 0.30 0.28 0.29", "r²SCAN, half a hole": "0.00 0.00 0.00 0.00 0.00 0.01 0.03 0.09 0.19 0.32 0.48 0.70 1.04 1.23 1.11 0.95 0.92 0.83 0.63 0.62 0.76 0.86 0.88 0.87 0.83 0.85 0.92 0.91 0.82 0.69 0.53 0.41 0.37 0.36 0.35 0.34 0.35 0.35 0.33 0.32 0.30", "LAK, whole hole": "0.00 0.00 0.00 0.00 0.00 0.00 0.01 0.05 0.15 0.33 0.58 0.81 1.03 1.19 1.05 0.83 0.75 0.69 0.56 0.48 0.59 0.72 0.73 0.70 0.65 0.62 0.64 0.67 0.60 0.50 0.41 0.32 0.28 0.28 0.29 0.29 0.29 0.29 0.29 0.28 0.28"}, "peaks_in_eV_(and_Mb)": {"r²SCAN, whole hole": "534.5 (1.21), 538.8 (0.78)", "r²SCAN, half a hole": "534.5 (1.23), 539.1 (0.88), 541.2 (0.93)", "LAK, whole hole": "534.5 (1.19), 538.7 (0.74), 541.4 (0.67)"}, "edge_eV": {"r²SCAN, whole hole": 532.35, "r²SCAN, half a hole": 532.26, "LAK, whole hole": 532.3}, "mean_energy_eV": {"r²SCAN, whole hole": 538.6, "r²SCAN, half a hole": 538.89, "LAK, whole hole": 538.58}}, "absorption_with_the_defect": {"cross-section_in_Mb_at_every_0.5_eV_from_528_eV": {"r²SCAN, whole hole": "0.00 0.00 0.00 0.00 0.00 0.00 0.01 0.03 0.11 0.30 0.55 0.80 0.90 1.01 1.26 1.32 1.09 0.92 0.79 0.62 0.54 0.64 0.76 0.69 0.54 0.45 0.42 0.40 0.41 0.42 0.41 0.39 0.34 0.28 0.26 0.28 0.30 0.31 0.32 0.35 0.39", "r²SCAN, half a hole": "0.00 0.00 0.00 0.00 0.00 0.00 0.02 0.07 0.17 0.30 0.49 0.68 0.80 0.97 1.19 1.32 1.27 1.18 0.98 0.80 0.78 0.94 1.00 0.83 0.67 0.59 0.55 0.54 0.54 0.54 0.54 0.49 0.39 0.33 0.33 0.33 0.34 0.34 0.37 0.41 0.43", "LAK, whole hole": "0.00 0.00 0.00 0.00 0.00 0.00 0.01 0.05 0.14 0.34 0.58 0.81 0.87 0.98 1.22 1.28 1.08 0.90 0.73 0.56 0.51 0.62 0.73 0.65 0.51 0.43 0.40 0.39 0.39 0.40 0.41 0.39 0.34 0.29 0.27 0.28 0.29 0.30 0.31 0.34 0.38"}, "peaks_in_eV_(and_Mb)": {"r²SCAN, whole hole": "535.3 (1.34), 539.1 (0.76)", "r²SCAN, half a hole": "535.5 (1.32), 538.8 (1.01)", "LAK, whole hole": "535.3 (1.30), 539.0 (0.73)"}, "edge_eV": {"r²SCAN, whole hole": 532.39, "r²SCAN, half a hole": 532.31, "LAK, whole hole": 532.3}, "mean_energy_eV": {"r²SCAN, whole hole": 538.43, "r²SCAN, half a hole": 538.73, "LAK, whole hole": 538.39}}, "change_from_the_perfect_film_eV": {"edge": {"r²SCAN, whole hole": 0.04, "r²SCAN, half a hole": 0.05, "LAK, whole hole": -0.01}, "mean energy": {"r²SCAN, whole hole": -0.17, "r²SCAN, half a hole": -0.17, "LAK, whole hole": -0.19}}, "run_times": ["r²SCAN ground state, with core levels and field gradients, in VASP, 2 runs (167 to 168 atoms): 710 to 1,333 s each on 16 vCPUs (AMD EPYC).", "r²SCAN single point with a core hole, and its absorption at that density, in VASP, 2 runs (167 to 168 atoms): 1,839 to 2,562 s each on 16 vCPUs (AMD EPYC, Intel Xeon).", "r²SCAN single point with half a core hole, and its absorption at that density, in VASP, 2 runs (167 to 168 atoms): 2,435 to 6,738 s each on 16 vCPUs (AMD EPYC).", "LAK single point with a core hole, and its absorption at that density, in VASP, 2 runs (167 to 168 atoms): 1,642 to 2,411 s each on 16 vCPUs (AMD EPYC).", "LAK ground state, with core levels and field gradients, in VASP, 2 runs (167 to 168 atoms): 508 to 867 s each on 16 vCPUs (Intel Xeon)."]}